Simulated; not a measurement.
{"formula": "NaNiF3", "space_group": "Cmcm", "property": "magnetic ground state among collinear orders", "method": {"name": "r²SCAN+U (U = 2.4 eV on Ni)", "program": "dft", "known_error": "On oxides and halides with a U in our tests, it told rightly whether a magnet has a net moment or is an antiferromagnet in 158 of 184, missed measured ordered moments by 0.3 μB on average, and gave an order to 10 of 11 that really have none. Its competing phases and elements may have used one too. Put on one zero, their energies agreed within 0.13 meV per atom in nine of ten, but about one magnetic run in fifty ended in another state."}, "notes": ["The moments are spins alone, and a site's is that within a sphere whose radius is about 0.4 of its atom's shortest bond.", "A label such as F2 counts that element's sites, in the structure's order.", "The measured crystal that matches it was made under high pressure, and may be only metastable at normal pressure.", "A real form can lie above another if it is made at high pressure or temperature. DFT can also misrank two forms, as r²SCAN puts rutile above anatase, and hcp Co above bcc.", "In our tests on five chlorides and bromides, the gap in r²SCAN with a U was up to 1.5 eV too narrow. We have tested no fluoride, whose gap may be several eV too narrow."], "caution": "Some of these results are doubtful; see the notes after them.", "values": {"magnetic_order": "antiferromagnetic", "kind_of_order_is_decided_in_this_method": true, "net_moment_μB_per_formula_unit": 0.0, "site_moments_μB": {"Ni": [1.74, -1.74], "F2": [0.06, -0.06]}, "list_of_orders": [{"order": "spins opposed in none of the Ni–Ni pairs at 3.01 Å, all at 3.68 Å and all at 5.21 Å", "energy_meV_per_magnetic_atom": -7.7}, {"order": "the ground state's order (spins opposed in none of the Ni–Ni pairs at 3.01 Å, all at 3.68 Å and none at 5.21 Å)", "energy_meV_per_magnetic_atom": -7.6}, {"order": "spins opposed in half of the Ni–Ni pairs at 3.01 Å, all at 3.68 Å and 1/4 at 5.21 Å", "energy_meV_per_magnetic_atom": -6.5}, {"order": "spins opposed in half of the Ni–Ni pairs at 3.01 Å, all at 3.68 Å and 3/4 at 5.21 Å", "energy_meV_per_magnetic_atom": -6.4}, {"order": "spins opposed in all of the Ni–Ni pairs at 3.01 Å, all at 3.68 Å and half at 5.21 Å", "energy_meV_per_magnetic_atom": -4.8}, {"order": "parallel spins", "energy_meV_per_magnetic_atom": 0}]}, "measured": ["The measured magnetic order is antiferromagnetic, at low temperature (quoted by Jakymiw et al., Physics and Chemistry of Minerals, 2017).", "A real order can be non-collinear, or repeat over a longer distance than any of the few arrangements that are calculated.", "Measured on NaNiF3 (phase not stated): saturation moment per atom 0.0118 μB (in a saturating field, 77 K, weak ferromagnetic moment of canted antiferromagnet)."], "structure": {"cell": {"a": 3.007, "b": 9.968, "c": 7.353}, "sites": [["Na", "4c", 0, 0.2534, 0.25], ["Ni", "4a", 0, 0, 0], ["F", "4c", 0, 0.9233, 0.25], ["F", "8f", 0, 0.3707, 0.5586]], "relaxed_in": "r²SCAN+U (U = 2.4 eV on Ni)", "starting_structure": "a measured one from the Crystallography Open Database"}, "ground_state": {"method": "r²SCAN+U", "program": "dft", "energy_above_hull_meV_per_atom": 14}, "notes_on_the_results": {"notes": ["By their coarse meshes of k-points, the list's energies can be several meV off.", "The crystal lies 14 meV per atom above another structure of this formula, a measured one (COD 1546377) in space group Pnma.", "Spins are parallel out to 3.01 Å, and opposed in all of the Ni–Ni pairs at 3.68 Å and in all at 4.75 Å. The spins form alternating (001) layers, 3.7 Å apart.", "This is the lowest state found from 12 collinear starts. The list's distances and energies, per Ni, are from rougher runs with fewer k-points, on the structure relaxed from parallel spins. With the full k-points, and relaxed only where that promised a gain, this state lies 7.6 meV per Ni below parallel spins. Relaxing this order promised next to no gain, so its structure is the one to which the parallel start relaxed. The list leaves out further states, from −3.9 up."]}}